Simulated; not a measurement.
{"formula": "Hg2SiTe4", "space_group": "I-42m", "property": "band gap", "method": {"name": "HSE06, without phonons or spin–orbit coupling, but for the values that name the coupling", "program": "dft", "known_error": "In our tests on 150 semiconductors to which it gave 1 to 4 eV, HSE06 missed the measured gap by 0.3 eV on average, and was up to about 1 eV too narrow in ionic ones."}, "notes": ["The change that spin–orbit coupling makes to the gap is from HSE06 made self-consistent with it.", "In our tests on 16 gaps under 4 eV, HSE06 with the coupling was 0.2 eV narrower than measured on average, and it can be 1 eV narrower in an ionic crystal."], "caution": "The crystal's structure or ground state is in some doubt; see the notes after the results.", "values": {"band_gap_eV": 1.46, "gap_type": "direct", "valence_top_at": "Γ", "conduction_bottom_at": "Γ", "least_direct_gap_eV": 1.46, "band_gap_with_spin_orbit_eV": 1.16, "least_direct_gap_with_spin_orbit_eV": 1.16}, "structure": {"cell": {"a": 6.432, "c": 11.351}, "sites": [["Hg", "4d", 0, 0.5, 0.25], ["Si", "2a", 0, 0, 0], ["Te", "8i", 0.2467, 0.2467, 0.1019]], "relaxed_in": "r²SCAN+rVV10", "starting_structure": "a calculated one from the Open Quantum Materials Database"}, "ground_state": {"method": "r²SCAN+rVV10", "program": "dft", "energy_above_hull_meV_per_atom": 18, "band_gap_eV": 1.07, "band_gap_with_spin_orbit_eV": 0.81, "magnetic_order": "none"}, "notes_on_the_results": {"notes": ["The remaining notes are on the crystal's structure and ground state.", "The crystal lies 18 meV per atom above another structure of this formula, one built by analogy with a form of Hg₂GeSe₄, in space group I-4."]}, "run_times": {"this_property": ["HSE06 single point with band energies (7 atoms, 75 k-points, bands at 6 k-points): 25 s on 16 vCPUs (Intel Xeon).", "HSE06 single point (7 atoms, 16 k-points): 9 s on 16 vCPUs (AMD EPYC).", "HSE06+SOC single point (7 atoms, 16 k-points): 61 s on 16 vCPUs (Intel Xeon).", "Together these used 25 vCPU-minutes."]}}